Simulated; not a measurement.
{"formula": "Co2In2O7", "space_group": "I4_1/amd", "property": "refractive index and optical absorption", "method": {"name": "r²SCAN+U by independent particles, moved to HSE06's gap, without excitons, local fields, phonons or spin–orbit coupling", "program": "dft", "known_error": "We have no test on magnets, and in our tests on 54 other crystals with direct gaps over 1.2 eV, it missed the refractive index measured below the gap by 3% on average."}, "notes": ["Spin–orbit coupling, which is left out, may change the gap and this spectrum.", "The onsets share the error of HSE06's gap. In our tests on 44 magnetic insulators of 3d metals, HSE06 missed the measured gap, mostly an edge of absorption, by 0.7 eV on average, and was usually too wide.", "The remaining notes are on the crystal's structure and ground state.", "In our tests on oxides, the gap in r²SCAN with a U missed measured ones by 0.5 eV on average, and was about as often too wide as too narrow.", "r²SCAN+U can choose the wrong magnetic order, or give one to a crystal that really has none.", "With a U, an order of the d orbitals can distort a crystal far more than it really does."], "caution": "Some of these results are doubtful; see the notes after them.", "values": {"refractive_index_at_long_wavelengths": 2.79, "electronic_permittivity": 7.76, "refractive_index_at_589_nm": 3.25, "refractive_index_at_589_nm_by_polarisation": {"across c": 3.19, "along c": 3.39}, "birefringence_at_long_wavelengths": 0.064, "birefringence_at_589_nm": 0.201, "abbe_number": null, "onset_of_direct_absorption_at_1_per_μm_eV": 2.16, "onset_above_band_gap_eV": 0.29, "onset_of_direct_absorption_at_10_per_μm_eV": 2.54, "direct_absorption_at_589_nm_per_μm": 0.7, "efficiency_of_an_ideal_solar_cell_0.5_μm_thick_by_direct_absorption_percent": 17.1}, "structure": {"origin_choice": 2, "cell": {"a": 6.836, "c": 9.549}, "sites": [["Co", "8c", 0, 0, 0], ["In", "8d", 0, 0, 0.5], ["O", "4b", 0, 0.25, 0.375], ["O", "8e", 0, 0.25, 0.0822], ["O", "16g", 0.2034, 0.4534, 0.875]], "relaxed_in": "r²SCAN+U (U = 2.3 eV on Co)", "starting_structure": "a calculated one from the Materials Project"}, "ground_state": {"method": "r²SCAN+U", "program": "dft", "energy_above_hull_meV_per_atom": 73, "magnetic_order": "antiferromagnetic"}, "notes_on_the_results": {"notes": ["Every transition is moved up by 0.94 eV, which makes the least direct gap 1.88 eV, as in HSE06. That is also its band gap.", "The transition across r²SCAN+U's least direct gap is weak: its Kane energy 2|p|²/m is 0.01 eV, as a mean over polarisations (0.00 across c and 0.04 along c). The first transition at that point whose mean Kane energy is 1 eV or more lies 1.48 eV higher.", "Some polarisation reaches 1 per μm at 2.05 eV, and at 2.37 eV all of them do, a spread of 0.31 eV. By axis, it is first reached at 2.37 eV across c and 2.05 eV along c.", "Up to 9 eV, the mean ε₂, smoothed by 0.1 eV, has a peak of 12 at 3.9 eV.", "Light of 589 nm lies above the direct gap, so the index there is the real part of a complex one, which we haven't tested and which can change fast with the wavelength. The mean index rises by 0.6498 from 656 to 486 nm, for an Abbe number of 3.5, which doesn't count, since the crystal absorbs at or near those wavelengths.", "Sunlight (AM1.5G) offers 17.5 mA/cm² above the band gap of 1.88 eV, of which a film 500 nm thick on a mirror, with no reflection at its front, absorbs 11.9. With only the radiative loss of a perfect absorber with that gap, a film's efficiency would be 17.1%. That is as uncertain as the absorption near the edge.", "The shift exceeds the gap that it corrects, so the strength of the absorption near the edge is uncertain. Where that absorption is strong, the index is uncertain too, even at long wavelengths. In a magnet one shift for all transitions is crude, and those within an ion's own shell, which colour many such crystals, are missing.", "The remaining notes are on the crystal's structure and ground state.", "The crystal's relaxation began in space group Fd-3m with 22 atoms in the primitive cell, and didn't keep that symmetry."]}, "run_times": {"this_property": ["HSE06 single point with band energies (44 atoms, 3×3×3 k-mesh, bands at 5 k-points, spin-polarised): 1.8 min on 32 vCPUs (AMD EPYC).", "r²SCAN+U single point with independent-particle optics, 2 runs (44 atoms, 96 k-points, spin-polarised): 1.8 min (1 k-point for the optics, 93 empty bands) and 36 min (148 empty bands, k·p interpolation between the k-points) on 16 vCPUs (AMD EPYC).", "Together these used 11 vCPU-hours."]}}